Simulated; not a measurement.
{"formula": "ErNiSb", "space_group": "F-43m", "property": "Seebeck coefficient against doping and temperature", "of": {"carriers": "holes"}, "method": {"name": "Boltzmann equation at a constant relaxation time, on r²SCAN's bands with spin–orbit coupling", "program": "VASP 6.6.1 and BoltzTraP2 26.3.1", "known_error": "In our tests on 18 doped crystals with gaps under 1 eV in r²SCAN, it missed 76 measured coefficients by 24 μV/K in the median, and nine in ten by under 100."}, "notes": ["The bands are VASP's, with its own PAW files, since our DFT code can't give spin–orbit coupling with the PAW files that we made to hold 4f in the core. So their gap without the coupling can differ from the ground state's.", "BoltzTraP2 interpolated the bands from 197 k-points that symmetry leaves distinct, and misses further points near the edges by about 2 meV.", "In an intermetallic compound of a transition metal, HSE06 can make the gap far too wide.", "The undoped values hang on the gap, and the coefficient above all on the assumption that electrons and holes have the same relaxation time. At 300 K they hold only for a perfect crystal, since a real one's defects can outnumber so few carriers.", "Each mass is that of one parabolic band with as many holes and the same conductivity or Seebeck coefficient. Those are of the holes alone, and count the undoped crystal's own among them.", "While one sign of carrier conducts, the coefficient depends on how the relaxation time changes with energy, and not on its length. The second set of values has scattering in proportion to the density of states, which in doped crystals missed measurements by more, nearly always falling short, and sometimes had the wrong sign.", "The highest power factor is sought among the dopings of 10¹⁷ to 10²¹ per cm³ that give the coefficient the carriers' own sign, and leave the Fermi level within 0.5 eV of the gap.", "Doping only moves the Fermi level in the static crystal's bands, which is crude at 10²¹ per cm³. Phonon drag and polarons are left out, and whether the crystal can be so doped or so heated isn't calculated.", "The remaining notes are on the crystal's structure and ground state.", "Er is calculated as trivalent, with its 4f electrons held in the core, so their moment and levels are left out. Its PAW file is pslibrary's, regenerated with an added f projector that was set by agreement with VASP.", "The ground state's values with spin–orbit coupling are our DFT code's without it, plus the changes that VASP finds in r²SCAN, since our DFT code can't add it with our PAW files that hold 4f electrons in the core."], "caution": "Some of these results are doubtful; see the notes after them.", "structure": {"cell": {"a": 6.268}, "sites": [["Er", "4a", 0, 0, 0], ["Ni", "4c", 0.25, 0.25, 0.25], ["Sb", "4b", 0.5, 0.5, 0.5]], "relaxed_in": "r²SCAN", "starting_structure": "a measured one from the Crystallography Open Database"}, "values": {"net_doping_per_cm3": [1e+18, 1e+19, 1e+20, 1e+21], "seebeck_coefficient_microvolt_per_K": {"300 K": [474, 282, 118, 32], "600 K": [118, 312, 192, 62], "900 K": [37, 102, 222, 93]}, "seebeck_coefficient_with_scattering_by_density_of_states_microvolt_per_K": {"300 K": [405, 217, 75, 9], "600 K": [285, 290, 136, 18], "900 K": [174, 196, 171, 33]}, "conductivity_over_relaxation_time_1e18_per_ohm_m_s": {"300 K": [0.072, 0.72, 7.1, 57], "600 K": [0.4, 0.81, 6.8, 55], "900 K": [2.3, 2.4, 6.7, 52]}, "undoped_seebeck_coefficient_microvolt_per_K": {"300 K": 144, "600 K": 61, "900 K": 29}, "undoped_seebeck_coefficient_with_scattering_by_density_of_states_microvolt_per_K": {"300 K": 541, "600 K": 267, "900 K": 171}, "undoped_conductivity_over_relaxation_time_1e18_per_ohm_m_s": {"300 K": 0.0038, "600 K": 0.39, "900 K": 2.3}, "undoped_carriers_of_each_sign_per_cm3": {"300 K": 3.3e+16, "600 K": 3.4e+18, "900 K": 2.1e+19}, "fermi_level_below_the_valence_band_top_eV": {"300 K": [-0.07, -0.01, 0.09, 0.34], "600 K": [-0.14, -0.08, 0.06, 0.33], "900 K": [-0.13, -0.11, 0.01, 0.31]}, "conductivity_mass_in_electron_masses": {"300 K": [0.39, 0.39, 0.4, 0.5], "600 K": [0.41, 0.41, 0.41, 0.51], "900 K": [0.44, 0.44, 0.44, 0.55]}, "seebeck_mass_in_electron_masses": {"300 K": [0.87, 0.89, 0.95, 1.1], "600 K": [0.95, 0.95, 0.97, 1.1], "900 K": [0.99, 0.99, 1.0, 1.1]}, "highest_power_factor_over_relaxation_time_1e10_W_per_m_K2_s": {"300 K": 9.9, "600 K": 28, "900 K": 48}, "doping_at_that_power_factor_per_cm3": {"300 K": 1e+20, "600 K": 2e+20, "900 K": 4e+20}, "seebeck_coefficient_at_that_power_factor_microvolt_per_K": {"300 K": 120, "600 K": 132, "900 K": 136}, "gap_of_these_bands_eV": 0.37}, "ground_state": {"method": "r²SCAN", "program": "our DFT code", "energy_above_hull_meV_per_atom": 0, "magnetic_order_without_4f_moments": "none"}, "notes_on_the_results": {"notes": ["The undoped crystal's own electrons and holes change the coefficient by 10 μV/K or more up to 10¹⁹ per cm³ at 600 K and up to 10²⁰ at 900 K, and the second set's often at heavier doping and lower temperature too. Those values hang on the gap, and on giving electrons and holes the same relaxation time. In our DFT code and without spin–orbit coupling, HSE06 gives these bands a gap of 0.42 eV.", "The bands have a gap of 0.37 eV, against a gap of 0.39 eV without spin–orbit coupling. The 4f electrons of Er are held in the core. That leaves out their moments, which would scatter the carriers, and their levels, which may lie in the gap and trap them.", "Within 0.3 eV of their top, the valence bands have maxima at Γ (one valley, shared by 2 bands) and at Γ (one valley, 0.07 eV lower).", "The remaining notes are on the crystal's structure and ground state.", "Without spin–orbit coupling, a narrow gap in r²SCAN of a compound of Sb, Te, Hg or Tl can be too wide as well as too narrow."]}, "run_times": {"this_property": ["VASP, r²SCAN single point, 2 runs (3 atoms): 31 s (4×4×4 k-mesh, light settings) and 63 s (7×7×7 k-mesh) on 4 vCPUs.", "VASP, r²SCAN single point with band energies (3 atoms, 7×7×7 k-mesh, bands at 99 k-points): 2.1 min on 4 vCPUs (AMD EPYC).", "VASP, r²SCAN+SOC single point with band energies, 4 runs (3 atoms, 7×7×7 k-mesh): from 9.6 min (bands at 35 k-points) to 25 min (bands at 92 k-points) on 4 vCPUs, summing to 62 min.", "BoltzTraP2, band interpolation and Boltzmann transport (3 atoms, 10 bands, 197 irreducible k-points): 23 s on 4 vCPUs (AMD EPYC).", "BoltzTraP2, band interpolation and search for valleys (3 atoms, 10 bands, 197 irreducible k-points): 29 s on 4 vCPUs (AMD EPYC).", "Together these used 4.4 vCPU-hours."]}}